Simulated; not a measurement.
{"formula": "LiTlZn2O4", "space_group": "I-42m", "property": "spin–orbit splittings at the band edges", "method": {"name": "r²SCAN with spin–orbit coupling", "program": "dft", "known_error": "In our tests on 11 semiconductors with no atom heavier than tellurium, r²SCAN's split-off energies were typically 5% under the measured ones (in Carrier and Wei, arXiv:cond-mat/0403409), while its gaps are usually too narrow, and its spin splittings have had only one test against measurement (Sakano et al., arXiv:1205.3005)."}, "notes": ["The bands, and so the gap, were made self-consistent with spin–orbit coupling, with no atom moved.", "The remaining notes are on the crystal's structure and ground state.", "The gap of an oxide of Zn, Cd, In or tetravalent Sn in r²SCAN is often half the real one."], "caution": "Some of these results are doubtful; see the notes after them.", "values": {"r²SCAN_gap_without_the_coupling_eV": 0.75, "r²SCAN_gap_with_the_coupling_eV": 0.74, "valence_top_at": "Γ", "conduction_bottom_at": "Γ", "valence_spin_splitting_meV": 0, "valence_spin_splitting_coefficient_α_eV_Å": "under 0.05", "conduction_spin_splitting_meV": 0, "conduction_spin_splitting_coefficient_α_eV_Å": 0.05}, "structure": {"cell": {"a": 4.603, "c": 9.551}, "sites": [["Li", "2a", 0, 0, 0], ["Tl", "2b", 0, 0, 0.5], ["Zn", "4d", 0, 0.5, 0.25], ["O", "8i", 0.2322, 0.2322, 0.1332]], "relaxed_in": "r²SCAN", "starting_structure": "a calculated one from the Alexandria database"}, "ground_state": {"method": "r²SCAN", "program": "dft", "energy_above_hull_meV_per_atom": 27, "magnetic_order": "none"}, "notes_on_the_results": {"notes": ["r²SCAN's gap with the coupling, 0.74 eV, is well under HSE06's with spin–orbit coupling, 1.85, which can make the spin splittings many times too large.", "Without the coupling, the valence edge at Γ has three levels within 52 meV. With it, the second pair of levels there lies 31 meV lower than the first, and the third 74 meV lower. The closest fit to one threefold level has a split-off energy of 39 meV, with the reverse of the coupling's sign in p orbitals. That doesn't count as a value, since unrelated levels can fit so small an energy by chance.", "Without the coupling, the conduction edge isn't a threefold level that lies clear of the other bands, so it gets no split-off energy.", "Spins at the valence edge: the band's two branches lie within 1 meV of each other. Near Γ they have no splitting that is linear in k, or one with a coefficient under 0.05 eV Å. The fit gives about 0.006, which is too small to be resolved here.", "Spins at the conduction edge: the band's two branches lie within 1 meV of each other. Near Γ they part by 2αk, with a linear coefficient α of 0.05 eV Å across [0 0 1] and next to nothing along it. The spins turn the opposite way to k as k goes round the point, in Dresselhaus's pattern. Their component along any one axis makes up at most 50% of their squared length, with each direction of k weighted by its splitting squared. Rashba's pattern makes up 0% of the spins' squared length, with the same weights."]}, "run_times": {"this_property": ["r²SCAN+SOC single point with band energies (8 atoms, 128 k-points, with a search for the band edges over many further k-points): 18 s on 16 vCPUs (Intel Xeon)."]}}